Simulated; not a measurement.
{"formula": "Tl2TiBrCl5", "space_group": "I4mm", "property": "effective masses", "method": {"name": "r²SCAN+rVV10 without spin–orbit coupling or phonons, as the bare bands' conductivity masses, averaged over each edge's carriers at 300 K", "program": "The DFT code and BoltzTraP2 26.3.1", "known_error": "In our tests against HSE06 with spin–orbit coupling, r²SCAN's mean masses were 8% off for the electrons of 12 semiconductors and 13% off for the holes of nine, which were mostly too light."}, "notes": ["A carrier's mass is the harmonic mean over directions.", "The distance to the next band is the least at one k-point, among the states within 0.1 eV of the edge.", "Spin–orbit coupling on its heavy atoms can change the masses markedly.", "Coordinates of k are in the reciprocal axes of the conventional cell.", "The remaining notes are on the crystal's structure and ground state.", "The gap of a halide in r²SCAN+rVV10 is typically 25 to 35% too narrow, by our tests."], "structure": {"cell": {"a": 6.881, "c": 9.954}, "sites": [["Tl", "4b", 0, 0.5, 0], ["Ti", "2a", 0, 0, 0.2526], ["Br", "2a", 0, 0, 0.9982], ["Cl", "2a", 0, 0, 0.4877], ["Cl", "8c", 0.2399, 0.2399, 0.2478]], "relaxed_in": "r²SCAN+rVV10", "starting_structure": "a calculated one from the Alexandria database"}, "values": {"electron_mass_mₑ": 2.2, "electron_masses_by_direction_mₑ": {"in the ab plane": 2.6, "along c": 1.6}, "electron_density_of_states_mass_mₑ": 4.0, "effective_density_of_conduction_states_at_300_K_per_cm3": 2e+20, "conduction_bottom_at": "Γ", "distance_to_the_next_conduction_band_eV": 0.0, "hole_mass_mₑ": 1.4, "hole_masses_by_direction_mₑ": {"in the ab plane": 1.4, "along c": 1.3}, "hole_density_of_states_mass_mₑ": 2.3, "effective_density_of_valence_states_at_300_K_per_cm3": 8.6e+19, "valence_top_at": "zone-boundary point k = (0.5, 0.5, 0)", "distance_to_the_next_valence_band_eV": 0.04}, "ground_state": {"method": "r²SCAN+rVV10", "program": "dft", "energy_above_hull_meV_per_atom": 2, "magnetic_order": "none"}, "notes_on_the_results": {"notes": ["Two bands meet at the conduction bottom, to within 5 meV."]}, "run_times": {"this_property": ["r²SCAN+rVV10 single point with band energies (9 atoms, 75 k-points, bands at 30 k-points): 16 s on 4 vCPUs (Intel Xeon).", "r²SCAN+rVV10 single point with band energies, 4 runs (9 atoms, 75 k-points): from 15 s (bands at 161 k-points) to 24 s (bands at 320 k-points) on 16 vCPUs (Intel Xeon), summing to 82 s.", "BoltzTraP2, band interpolation and Boltzmann transport (9 atoms, 7 bands, 404 irreducible k-points): 8 s on 4 vCPUs (AMD EPYC).", "Together these used 23 vCPU-minutes."]}}